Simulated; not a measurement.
{"formula": "Ca8Mg2Pd", "space_group": "C2/m", "property": "Bader charges", "method": {"name": "r²SCAN, with Bader's analysis of the density", "program": "our DFT code", "known_error": "In our tests on over 100 crystals, our DFT code's and VASP's mean charges of an element differed by 0.01 e in the median, and by about 0.3 e at most, in perchlorates, where our DFT code's match a calculation with all the electrons."}, "notes": ["A Bader charge is not an oxidation state: in a salt it's usually smaller, and in an alloy it also counts how the atoms share the space.", "Our own script averages the atoms' charges, and gives any maximum of the density on a bond between two like atoms of a non-metal or metalloid to those atoms.", "Electrons between the atoms, as in an electride, count as an atom's unless the density has a maximum there."], "values": {"mean_charges_e": {"Ca": 1.1, "Mg": -2.73, "Pd": -3.35}, "mean_basin_volumes_Å3": {"Ca": 21.1, "Mg": 73.2, "Pd": 64.2}}, "structure": {"cell": {"a": 19.283, "b": 5.769, "c": 7.258, "beta": 110.02}, "sites": [["Ca", "4i", 0.0925, 0, 0.4121], ["Ca", "4i", 0.1412, 0, 0.9494], ["Ca", "4i", 0.2937, 0, 0.7189], ["Ca", "4i", 0.4845, 0, 0.2175], ["Mg", "4i", 0.319, 0, 0.2814], ["Pd", "2a", 0, 0, 0]], "relaxed_in": "r²SCAN", "starting_structure": "a calculated one from the Alexandria database"}, "ground_state": {"method": "r²SCAN", "program": "our DFT code", "energy_above_hull_meV_per_atom": 56, "magnetic_order": "none"}, "run_times": {"this_property": ["Our DFT code, r²SCAN single point with Bader charges (11 atoms, 243 k-points): 14 s on 16 vCPUs (AMD EPYC)."]}}